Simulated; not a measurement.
{"formula": "CaSeO4", "space_group": "I4_1/a", "property": "point defect", "of": {"defect": "interstitial O"}, "method": {"name": "r²SCAN supercell at one k-point, searched from several starting structures in PBEsol, relaxed in VASP, given its energies by single points in our DFT code, corrected for its size, and set against HSE06's band edges", "program": "VASP 6.6.1 for the supercells' structures, with our DFT code for their energies, our DFT code for the band edges and the permittivity, and pydefect 0.10.1 for the correction", "known_error": "This sort of defect wasn't checked systematically, but donors' levels deeper than 0.1 eV were 0.4 eV from measured ones on average, and anion vacancies' 0.6 eV; formation energies were 0.5 eV off for Schottky and Frenkel pairs, nearly all in halides, and a like calculation of neutral oxygen vacancies was 0.8 eV off. All those tests but the oxygen vacancies' had VASP's energies for the supercells, and not our DFT code's. The cells weren't relaxed again in our DFT code, which would usually change the energies only slightly. A capture's relaxation and emission peak are more sensitive to that."}, "notes": ["Charges from +4 to −2 were calculated, in a supercell of 60 atoms whose images lie 9.9 Å apart. There, at one mean-value k-point, away from Γ, VASP relaxed 25 defect structures with PBEsol, and then, with r²SCAN, the best at each charge that the defect held. A relaxation stops, often at its first step in the second functional, once it is predicted to gain under 4 meV more in the first or 8 meV in the second, and that gain is counted. One that runs out of steps may have up to 50 meV left. The size correction (after Kumagai and Oba) uses a static permittivity of 8.7 to 10.1 by axis.", "The remaining notes are on the crystal's structure and ground state.", "The gap in r²SCAN is typically 20 to 30% too narrow, by our tests."], "caution": "Some of these results are doubtful; see the notes after them.", "structure": {"origin_choice": 2, "cell": {"a": 5.055, "c": 11.631}, "sites": [["Ca", "4a", 0, 0.25, 0.125], ["Se", "4b", 0, 0.25, 0.625], ["O", "16f", 0.1319, 0.009, 0.7014]], "relaxed_in": "r²SCAN", "starting_structure": "a calculated one from the Materials Project"}, "values": {"host_band_gap_eV": 5.78, "stable_charges": null, "transition_levels": [{"charges": "+2/+1", "above_valence_band_eV": 1.24, "below_conduction_band_eV": 4.54}, {"charges": "+1/0", "above_valence_band_eV": 1.86, "below_conduction_band_eV": 3.92}, {"charges": "0/-2", "above_valence_band_eV": 3.77, "below_conduction_band_eV": 2.0}], "formation_energy_with_fermi_level_at_valence_band_top_eV": {"+3": null, "+2": -0.12, "+1": 1.12, "0": 2.98, "-1": 6.91, "-2": 10.53}, "formation_energy_with_fermi_level_in_mid_gap_eV": 2.98, "growth_for_these_energies": {"chemical_potentials_from_elements_at_0_K_eV": {"O": -0.7}, "in_equilibrium_with": ["solid CaSeO₃ from the Materials Project"]}, "unpaired_electrons": {"+2": 2, "+1": 1, "0": 0, "-2": 0}, "capture_of_a_carrier": {"charge_before": -2, "captures": "hole", "zero_phonon_line_eV": 3.62, "relaxation_energy_eV": 1.5, "mean_phonon_energy_meV": 38, "huang_rhys_factor": 39.8, "classical_barrier_to_nonradiative_capture_eV": 0.75, "emission_peak_if_radiative_eV": 2.12, "emission_width_at_300_K_eV": 0.71}}, "ground_state": {"method": "r²SCAN", "program": "our DFT code", "energy_above_hull_meV_per_atom": 0, "magnetic_order": "none"}, "notes_on_the_results": {"notes": ["Aligned by the mean electrostatic potential, HSE06's valence-band top lies 0.84 eV below r²SCAN's, and its conduction-band bottom 0.50 eV above r²SCAN's, whose gap is 4.44 eV with the supercell's settings. Unless it is said below, a deep level stays put while those edges move, so its depth changes by that edge's shift.", "The formation energies and levels are from single points in our DFT code with r²SCAN, at the same k-point, on the structures that VASP relaxed: the perfect cell's and the defect's at charges of +4, +3, +2, +1, 0, −1 and −2. The elements' energies are our DFT code's too, as the chemical potentials are. The structures, the spins, the orbitals that decide which states count and the relaxation that follows a capture are VASP's. So are r²SCAN's own gap and band edges above, and the energy by which the perfect crystal traps a carrier, which therefore compares only roughly with the energies here.", "The level (0/−2) takes more than one electron at once (negative U), and there the charge −1 lies 0.16 eV higher.", "At a charge of −2, it has 2 Se at 1.82 to 2.12 Å and 2 Ca at 2.42 to 2.62 Å, and 2 O atoms have moved 0.7 to 0.8 Å away from it. At a charge of 0, it has 1 O at 1.48 Å. At a charge of +1, with one unpaired electron and 88% of the atoms' spin on two O, it has 1 O at 1.32 Å. At a charge of +2, with two unpaired electrons and 88% of the atoms' spin on two O, it has 1 O at 1.23 Å, and one Se atom has moved 1.1 Å away from it.", "By these energies the crystal can't form from O₂ at 1000 K and 1 bar (−1.10 eV for O), so the growth that needs the least of that gas is taken, whether or not it is the best. From its element at 0 K, whatever else that would form, it costs 0.70 eV less.", "At a charge of −2 the defect can capture a hole from the valence-band top, which frees 3.62 eV. The atoms then move, by 3.8 amu^½ Å in mass-weighted distance, and give 1.50 eV to phonons, so the emission peaks at 2.12 eV. Of that relaxation, 0.45 eV is the correction for the cell's size, mostly for the ions' polarisation beyond it. The motion and its forces are only those within the cell. By the forces that set off that motion, the phonons' mean energy is 38 meV, and so the Huang–Rhys factor is 40. That makes the band 0.56 eV wide at half its height in the cold, and 0.71 eV at 300 K. The two states' parabolas cross 0.75 eV up, which is the classical barrier to capture without light. Any error in HSE06's gap passes into these energies. This capture is at the level (−1/−2), 3.62 eV above the valence-band top and 2.16 eV below the conduction-band bottom. That isn't among the levels above, since the state at a charge of −1 misses being stable by 0.16 eV where it comes nearest. In that state, with one unpaired electron and 90% of the atoms' spin on two O, it has 1 Se at 1.76 Å, 1 O at 2.04 Å and 1 Ca at 2.37 Å, and one O atom has moved 0.9 Å away from it. Stiff modes rule the phonons' mean energy, so the Huang–Rhys factor is a lower bound. The hole is taken from its band's edge, though by this method it first traps itself in this crystal, by 0.82 eV, which would lower the zero-phonon line by as much. In our tests in GaN, this method's emission peaks were 0.15 to 0.9 eV too low.", "Where this defect's charge is +4, +3 or +2, an atom has left its site, or a carrier lies some way off, so the defect has no clear centre. The size correction's point charge is then put at whichever of several places, among the defect's parts, makes the correction largest. One point charge describes so extended a defect only roughly, so those energies and their levels are less sure.", "A separate search, for the crystal's doping limits, found this defect lower, with a formation energy at the valence-band top of 15.97 eV at a charge of −3 (for a charged state, that is VASP's energy plus the two codes' difference in this study). So which charges are stable isn't settled, nor is any level or energy that this undercuts.", "These numbers aren't settled, and are only for information. The charges that came out stable are +2, +1, 0 and −2.", "With the Fermi level near enough to the valence-band top, or less than 0.51 eV below the conduction-band bottom, its energy may be below zero, and if so it would form until it had pushed the Fermi level back.", "At a charge of +3, where it isn't stable, the last carriers may be the band's own, which only so small a cell holds near the defect. The size correction reaches 2.0 eV, so the energy at a charge of +3 is less sure. Each charge's spin was chosen at a k-point that splits degenerate levels, and in PBEsol unless another came close there, so a higher one may be the true one. Only its likeliest places were calculated, so a lower one may have been missed. Only the nearest neighbours are listed, so longer bonds may be left out. HSE06 often makes so wide a gap too narrow, by a few tenths of an eV or, in the widest, by over 2 eV, so levels may lie further from one edge or both than is given, and one just inside the true gap may be missed. The edges' error also passes into the formation energies of charged states, and of those with a shallow or localised carrier.", "Another form of this crystal is 1 meV per atom lower, so this one may be unstable to a distortion that this supercell can't hold.", "At one or more charges, the potentials at the distant atoms, on which the correction for the supercell's size is aligned, disagree among themselves. So that correction is unusually uncertain there, and the values that it's likeliest to spoil aren't given."]}, "run_times": {"this_property": ["Our DFT code, r²SCAN single point (12 atoms, 75 k-points): 6 s on 4 vCPUs (AMD EPYC).", "Our DFT code, HSE06 single point with band energies (12 atoms, 32 k-points, bands at 1 k-point): 21 s on 16 vCPUs (AMD EPYC).", "Our DFT code, r²SCAN single point with band energies (12 atoms, 128 k-points, bands at 4 k-points): 9 s on 4 vCPUs (AMD EPYC).", "Our DFT code, r²SCAN DFPT Γ-point phonons, permittivity and Born charges with their ground state (12 atoms, 75 k-points, further k-points of its own for the field's response): 24 s on 16 vCPUs (Intel Xeon).", "pydefect, finite-size charge corrections, 28 runs: 1 to 3 s each on 4 vCPUs, summing to 57 s.", "Our DFT code, r²SCAN single point, 8 runs (1 k-point): from 27 s (60 atoms) to 69 s (61 atoms, spin-polarised, charged cell) on 4 vCPUs (Intel Xeon), summing to 6.2 min.", "Its runs, timed or not, include those on the perfect crystal, and any on an element, but not those behind its hull of competing phases."]}}